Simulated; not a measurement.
{"title": "Selective deposition: the packing of a layer of BuCCH [1-hexyne] on bare W(110)", "series": [{"series": "Selective deposition: a layer of BuCCH [1-hexyne] on each surface", "what_changes": "the surface"}, {"series": "Selective deposition: a layer of each inhibitor on bare W(110)", "what_changes": "the inhibitor"}], "layer": "a layer of C₆H₉ from BuCCH, held by C–W bonds", "equation": "BuCCH → C₆H₉* + ½ H₂", "notation": "A star marks what is bound to the surface.", "method": {"slab": "The slab was cut from the bulk crystal, with 4 atomic layers. The lowest 2 are held at the bulk's places. Its pattern was then repeated in a wider cell. For this record DFT relaxed all but the 42 held atoms of the slab's 84 (W₈₄), in a periodic cell of 12.94 by 12.94 Å at 118° (1.48 nm²) that is 27.5 Å high.", "dft": "Plane-wave PAW DFT, with a cutoff of 510 eV (around which the plane waves fade out), a 2×2 mesh of k-points shifted from Γ by 0.5 and 0.5 of a step, Gaussian smearing of 0.2 eV and a dipole correction. Each gas is one molecule in a box, at the same cutoff. Structures were converged on r²SCAN+rVV10's own forces, nearly always to 0.04 eV/Å, and to 0.1 unless a doubt says otherwise, by our optimiser, in which a learned potential only chooses the next point. Each energy is then a single point with a search for lower electronic states, magnetic ones included. The values in optB88-vdW, rev-vdW-DF2 and RPBE are such single points on r²SCAN+rVV10's structures, and not those methods' own minima or saddles. RPBE has no dispersion term, so can put a state that dispersion binds, as it does a large adsorbed molecule, far too high.", "form": "Its form is the product of a first reaction on the clean face: scission of its C–H bond. Our rule on r²SCAN+rVV10's rates picked it as the likeliest to last, of the forms that were calculated. The hydrogen that it leaves on the face is taken to go as H₂, with no barrier calculated. The fragment may well go on to lose more, which this layer leaves out.", "search": "Molecules were added one at a time, from 885 starts in all, which the potential PET-MAD (PET-MAD-S 1.6, learned from r²SCAN without spin), with D3(BJ) added, relaxed and ranked. The molecules could change their sites, and evenly spaced starts were tried too. The best were also annealed from 450 K with a second learned potential. At each listed coverage DFT took a few steps from the best few of each search, and relaxed the lowest. A lower packing may exist."}, "known_errors": ["This method's transition states missed our check against measurements: r²SCAN+rVV10 put 18 of 19, mostly of small molecules on silicon and metals, lower against the gas than experiments do, and was off by 0.38 eV on average (76% of their mean size, or 3.7 decades in a rate at 250 °C), and rev-vdW-DF2 by 0.30 eV (59%). A second check judged r²SCAN+rVV10's mean errors by pass marks that we fixed beforehand. Its measurements are mostly of small molecules, and its desorptions mostly of weakly bound ones, near 200 K. The 55 free-energy barriers to desorption from metals were 22% off, mostly too high, which passes, but is no better than guessing one value for all (rev-vdW-DF2 was 30% off, mostly too low, and misses). Without Au and Ag r²SCAN+rVV10's error is 32%, which would miss. The 31 on bare oxides and graphite were 18% off, which passes (rev-vdW-DF2 was 29% off, and misses). The 20 prefactors of desorption were 1.5 decades off, mostly too high, which only just passes, but is no better than guessing one value for all. The 16 free-energy barriers to a first reaction on metals were 26% off, mostly too low, which misses (rev-vdW-DF2 was 26% off, mostly too low, and misses). The 14 free-energy barriers to a layer's decomposition on metals were 51% off, mostly too high, which misses, and is no better than guessing one value for all (rev-vdW-DF2 was 50% off, and misses). The worst was four times too high, in a perfect layer that left its fragments no free site, and 3 more layers gave no value. The 10 chances that a precursor reacts at a collision were 4.2 decades off, too high in 8, which misses, and is no better than guessing one value for all (rev-vdW-DF2 was 4.0 decades off, too high in 8, and misses). About half of those references are our estimates from the dose that saturates a face, whereas the calculation is for its best site. The 12 chances that H₂ or CH₄ reacts at a collision with a metal were 1.6 decades off, too high in 12, which passes (rev-vdW-DF2 was 1.0 decades off, too high in 10, and passes). The 43 full layers' densities were 27% off, which misses. On metals the outcome was right for 42 of 43 molecules that react on heating, and 18 of 27 that leave whole, which misses. Another 5 of its slowest cases hadn't ended. No rate was checked for a precursor of Mo, Ru or Hf, on a native oxide, or for any precursor on a layer.", "Of 30 random early layers that were searched again, twice as hard and from another seed, 28 (nine on conductors) were compared in r²SCAN+rVV10, as the other two had since been given another form. The full layer's count changed in 10 (36%), by one molecule in seven and by two in three, so its density is rough. At the same coverage the mean energy of adding moved by 0.05 eV on average (4% of its mean size), either way. The first molecule's moved by over 0.1 eV in five, and by 0.69 eV (32%) at most.", "Every molecule takes one form, that of the first on the clean face, and counts only if it lies about as close to the face as that. Later reactions, such as further bonds to the face or cross-links, are left out, as are the barriers to adding each molecule. The cell holds a whole number of molecules, so the density comes in steps of 0.67 per nm². A real layer has disorder and gaps that so small a cell can't show.", "Energies are electronic ones, extrapolated to no smearing, with no zero-point, thermal or entropy terms and no spin–orbit coupling. They hold for this slab and coverage, and the slab's size wasn't varied for this case.", "These are calculated steps on ideal slabs, and no forecast of whether or where a film grows, even where the methods agree. A rule that we built on such steps called 22 of 50 published cases of selective deposition rightly (44%), where always saying “no selectivity” gets 25."], "coverages": {"about": "An energy of adding is the equation's, for each molecule that was added since the row before, and is negative where that is favourable. Heights are those of each molecule's top atom above the clean face's four highest heavy atoms. The hidden share and the widest opening (a circle's diameter) are of the molecules' van der Waals spheres, seen from straight above. The spacing is the mean distance to the nearest molecule's foot. Charges are Bader's, for each molecule's largest fragment. All but the energies are r²SCAN+rVV10's.", "in_order": [{"molecules": 0, "per_nm2": 0.0, "dipole_e_Å": 0.07, "work_function_eV": 4.96}, {"molecules": 1, "per_nm2": 0.7, "energy_of_adding_eV": {"r²SCAN+rVV10": -4.21, "rev-vdW-DF2": -3.8, "optB88-vdW": -3.69, "RPBE": -2.53}, "bonds_to_the_face": {"C–W": {"for_each_molecule": 6.0, "mean_Å": 2.2}}, "heights_Å": [5.1], "spacing_Å": 12.9, "hidden_share": 0.24, "widest_opening_Å": 8.9, "charge_e": -1.51, "dipole_e_Å": 0.5, "work_function_eV": 4.43}, {"molecules": 2, "per_nm2": 1.3, "bonds_to_the_face": {"C–W": {"for_each_molecule": 6.0, "mean_Å": 2.2}}, "heights_Å": [5.1, 5.1], "spacing_Å": 5.5, "hidden_share": 0.47, "widest_opening_Å": 5.9, "charge_e": -1.55, "dipole_e_Å": 0.8, "work_function_eV": 4.07}, {"molecules": 3, "per_nm2": 2.0, "bonds_to_the_face": {"C–W": {"for_each_molecule": 6.0, "mean_Å": 2.2}}, "heights_Å": [5.1, 5.3, 6.0], "hidden_share": 0.64, "widest_opening_Å": 4.6, "charge_e": -1.54, "dipole_e_Å": 0.93, "work_function_eV": 3.91}, {"molecules": 4, "per_nm2": 2.7, "bonds_to_the_face": {"C–W": {"for_each_molecule": 6.0, "mean_Å": 2.2}}, "heights_Å": [5.0, 6.6, 6.9, 7.0], "spacing_Å": 5.2, "hidden_share": 0.76, "widest_opening_Å": 3.6, "charge_e": -1.53, "dipole_e_Å": 0.93, "work_function_eV": 3.9}, {"molecules": 5, "per_nm2": 3.4, "bonds_to_the_face": {"C–W": {"for_each_molecule": 6.0, "mean_Å": 2.2}}, "heights_Å": [5.0, 5.6, 6.5, 6.8, 6.9], "spacing_Å": 4.3, "hidden_share": 0.93, "widest_opening_Å": 2.2, "charge_e": -1.51, "dipole_e_Å": 1.04, "work_function_eV": 3.78}, {"molecules": 6, "per_nm2": 4.0, "bonds_to_the_face": {"C–W": {"for_each_molecule": 6.0, "mean_Å": 2.2}}, "heights_Å": [5.0, 6.0, 6.7, 6.9, 7.0, 7.0], "spacing_Å": 3.8, "hidden_share": 0.98, "widest_opening_Å": 0.7, "charge_e": -1.5, "dipole_e_Å": 1.11, "work_function_eV": 3.69}, {"molecules": 7, "per_nm2": 4.7, "bonds_to_the_face": {"C–W": {"for_each_molecule": 6.0, "mean_Å": 2.2}}, "heights_Å": [5.8, 6.9, 7.1, 7.4, 7.5, 7.6, 7.6], "spacing_Å": 3.6, "hidden_share": 0.98, "widest_opening_Å": 0.6, "charge_e": -1.48, "dipole_e_Å": 1.15, "work_function_eV": 3.64}, {"molecules": 8, "is": "the full layer", "bonds_to_the_face": {"C–W": {"for_each_molecule": 6.0, "mean_Å": 2.2}}, "heights_Å": [6.3, 7.0, 7.5, 7.6, 7.6, 7.7, 7.7, 7.7], "spacing_Å": 3.3, "hidden_share": 0.99, "widest_opening_Å": 0.3, "charge_e": -1.44, "dipole_e_Å": 1.23, "work_function_eV": 3.54}, {"molecules": 9, "per_nm2": 6.1, "is": "one more than the full layer", "bonds_to_the_face": {"C–W": {"for_each_molecule": 5.8, "mean_Å": 2.2}}, "heights_Å": [7.1, 7.4, 7.5, 7.6, 7.6, 7.6, 7.6, 7.7, 7.8], "spacing_Å": 3.4, "hidden_share": 1.0, "widest_opening_Å": 0.2, "charge_e": -1.39, "dipole_e_Å": 1.29, "work_function_eV": 3.47}]}, "full_layer": {"criterion": "By our own criterion the layer is full once further molecules would each gain over 2.0 eV less than the first, on average. That is, roughly and within bounds of our own, how much more weakly a molecule could bind and still be taken up and stay at 200 °C.", "molecules": 8, "count_by_each_method_among_the_listed_coverages": {"r²SCAN+rVV10": 9, "rev-vdW-DF2": 9, "optB88-vdW": 9, "RPBE": 7}}, "values": [{"quantity": "the energy of adding the first molecule", "eV": {"r²SCAN+rVV10": -4.21, "rev-vdW-DF2": -3.8, "optB88-vdW": -3.69, "RPBE": -2.53}, "agreement": "The slab's 3 methods with dispersion agree on the sign, and span 0.52 eV, or 12% of r²SCAN+rVV10's value. RPBE, without dispersion, has the same sign as r²SCAN+rVV10."}, {"quantity": "the mean energy of adding a molecule, up to the full layer", "eV": {"r²SCAN+rVV10": -3.91, "rev-vdW-DF2": -3.57, "optB88-vdW": -3.51, "RPBE": -2.08}, "agreement": "The slab's 3 methods with dispersion agree on the sign, and span 0.40 eV, or 10% of r²SCAN+rVV10's value. RPBE, without dispersion, has the same sign as r²SCAN+rVV10."}], "notes": ["On a 3×3 mesh of k-points, r²SCAN+rVV10 moves the first molecule's energy by -0.07 eV (2%).", "On a 3×3 mesh of k-points, r²SCAN+rVV10 moves the full layer's mean energy by +0.02 eV (0%)."], "structure": {"about": "The full layer as r²SCAN+rVV10 relaxed it, in Å, without the hydrogens on carbon. The vacuum lies along +z.", "cell_in_the_plane": [[12.94, 0.0], [-5.99, 11.47]], "molecules": ["C 8.57 1.77 13.99; C 9.32 2.91 14.31; C 9.72 3.25 15.74; C 9.22 2.32 16.83; C 9.82 2.72 18.17; C 9.31 1.91 19.36", "C 0.68 1.34 14.01; C 1.40 2.54 14.16; C 1.82 3.30 15.39; C 0.70 3.55 16.39; C 1.18 4.40 17.57; C 0.32 4.29 18.81", "C -4.92 7.31 13.96; C -4.24 8.49 14.31; C -4.25 8.88 15.78; C -5.42 9.80 16.11; C -5.64 9.97 17.60; C -6.76 10.97 17.89", "C 0.22 9.42 14.01; C 0.96 10.57 14.30; C 1.39 10.93 15.71; C 0.69 10.17 16.84; C 1.13 10.70 18.19; C 0.43 10.03 19.36", "C 5.72 3.50 14.01; C 6.40 4.70 14.30; C 6.62 5.19 15.73; C 5.90 4.43 16.83; C 6.29 4.97 18.20; C 5.55 4.30 19.36", "C 10.88 5.58 14.00; C 11.56 6.77 14.31; C 11.74 7.23 15.75; C 10.91 6.51 16.80; C 10.98 7.23 18.14; C 10.03 6.68 19.19", "C -2.56 11.07 14.03; C -1.85 12.24 14.32; C -1.57 12.66 15.76; C -2.53 12.10 16.81; C -2.26 12.76 18.16; C -3.21 12.32 19.26", "C 3.74 9.06 13.96; C 3.06 7.85 14.22; C 2.83 7.32 15.62; C 3.66 7.99 16.71; C 3.35 7.42 18.09; C 4.10 8.12 19.22"], "atoms_of_the_face_that_they_are_bonded_to": "W 2.29 3.89 12.63; W 2.16 6.55 12.64; W -0.57 8.12 12.75; W -0.77 10.91 12.76; W 4.98 2.16 12.74; W 4.80 4.88 12.65; W 4.63 7.65 12.58; W 1.94 9.27 12.68; W 7.72 0.48 12.73; W 7.53 3.27 12.81; W 7.22 5.99 12.73; W 4.51 10.39 12.66; W 10.23 1.60 12.64; W 10.09 4.27 12.74; W -3.10 7.08 12.79; W 7.12 8.74 12.64; W -0.04 0.00 12.69; W -0.18 2.74 12.58; W -0.37 5.47 12.67; W -3.36 9.79 12.76; W 2.52 1.11 12.75"}, "run_times": ["search for a layer's packing with the learned potential PET-MAD and D3(BJ), 10 runs (99 to 234 atoms): 317 to 942 s each on 32 vCPUs (AMD EPYC, Intel Xeon).", "r²SCAN+rVV10 relaxation, with the learned potential PET-MAD choosing the steps, 3 runs (84 to 189 atoms): 109 to 609 s each on 16 vCPUs (AMD EPYC, Intel Xeon).", "r²SCAN+rVV10 single point, with a search for lower electronic states, 13 runs (84 to 234 atoms): 680 to 2,930 s each on 16 vCPUs (AMD EPYC, Intel Xeon).", "anneals by molecular dynamics, and relaxations with a learned potential, and not DFT, 10 runs (99 to 234 atoms): 134 to 199 s each on one shared H100.", "r²SCAN+rVV10 start of a relaxation, with the learned potential PET-MAD choosing the steps, 50 runs (99 to 234 atoms): 139 to 1,880 s each on 16 vCPUs (AMD EPYC, Intel Xeon).", "r²SCAN+rVV10 relaxation of a molecule in the DFT code, with the learned potential PET-MAD choosing the steps, 2 runs (2 to 16 atoms): 13 to 23 s each on 8 vCPUs (AMD EPYC).", "r²SCAN+rVV10 single point of a molecule in the DFT code, with a search for lower electronic states, 2 runs (2 to 16 atoms): 14 to 41 s each on 8 vCPUs (AMD EPYC).", "search for a layer's weakest molecule with the learned potential PET-MAD and D3(BJ) (204 atoms): 88 s on 16 vCPUs (Intel Xeon).", "rev-vdW-DF2 single point, with a search for lower electronic states, 10 runs (84 to 219 atoms): 321 to 1,703 s each on 16 vCPUs (AMD EPYC, Intel Xeon).", "optB88-vdW single point, with a search for lower electronic states, 10 runs (84 to 219 atoms): 420 to 961 s each on 16 vCPUs (AMD EPYC, Intel Xeon).", "RPBE single point, with a search for lower electronic states, 10 runs (84 to 219 atoms): 413 to 1,580 s each on 16 vCPUs (AMD EPYC, Intel Xeon).", "rev-vdW-DF2 single point of a molecule in the DFT code, with a search for lower electronic states, 2 runs (2 to 16 atoms): 14 to 91 s each on 8 vCPUs (AMD EPYC, Intel Xeon).", "optB88-vdW single point of a molecule in the DFT code, with a search for lower electronic states, 2 runs (2 to 16 atoms): 14 to 93 s each on 8 vCPUs (AMD EPYC, Intel Xeon).", "RPBE single point of a molecule in the DFT code, with a search for lower electronic states, 2 runs (2 to 16 atoms): 7 to 45 s each on 8 vCPUs (AMD EPYC, Intel Xeon).", "r²SCAN+rVV10 single point, with a search for lower electronic states, 3 runs (84 to 204 atoms): 567 to 688 s each on 32 vCPUs (AMD EPYC)."]}